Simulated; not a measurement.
{"reaction": "NbCl4Br → NbCl4 + Br", "what": "Loss of Br from bromotetrachloroniobium as a radical, in the gas", "about": "Each species is calculated as one uncharged molecule in vacuum, in its lowest form found, whatever its form in a real solid, liquid or vapour. Molecules are chosen to fill series, and some have never been made.", "series": ["Loss of X from NbCl4X as a radical, in the gas", "Loss of Br from NbBrZ4 as a radical, in the gas"], "method": {"program": "The DFT code, in Gaussian basis sets, with all electrons and scalar relativity (X2C).", "structures": "Shapes, conformers and spins were searched with the learned potential OrbMol-v2. The lowest few of each spin were then relaxed in PBE0-D3(BJ), which also gave the harmonic vibrations. That used x2c-TZVPPall on C and H, and the energies' basis on other atoms.", "energies": "Single points on those structures, each with a search for lower electronic states, in x2c-TZVPPall (quadruple zeta from K on) with added diffuse functions, and with no counterpoise correction. Open shells are unrestricted, and so is a singlet where that lowers it. Each species has the spin that is lowest in ωB97M-V, which is the main method. ωB97M(2) is a double hybrid. Its second-order term can fail badly for a partly filled d shell, above all in the first row.", "CCSD(T)": "On restricted Hartree–Fock orbitals, in x2c-TZVPPall, plus MP2's change on going to x2c-QZVPPall with added diffuse functions. Hf to Hg instead have cc-pwCVTZ-PP and cc-pwCVQZ-PP, with core potentials. The valence is correlated, with any shells just under it, and the rest is frozen. It isn't extrapolated to a complete basis.", "thermal_terms": "An ideal gas at 1 bar, of rigid rotors with PBE0-D3(BJ)'s unscaled harmonic vibrations. The entropy of modes under about 100 cm⁻¹ is damped by Grimme's formula. Only one conformer counts, so entropies and free energies of floppy molecules are rough. All the methods share these terms, and the spin–orbit shift.", "charges_and_bond_orders": "Intrinsic charges and spin populations come from the DFT code's own form of intrinsic atomic orbitals, and bond orders are Wiberg–Mayer indices in similar orbitals.", "spin_orbit_coupling": "Its shift is that of self-consistent two-component PBE0, in a triple-zeta basis with spin–orbit core potentials on heavy atoms. A light degenerate radical has its first-order lowering instead, and a free F, Cl or Br atom has its hydride's shift plus that lowering (an atom's from the DFT code's built-in PBE atom)."}, "check_against_measurements": "This reaction counts as unchecked, as the check had too few cases like it. On 30 measured transition metals' bond enthalpies (nearly all to F, Cl or methyl, and none of them to Zr or Hf), ωB97M-V is off by a mean of 18 kJ/mol (4.8%), and passes the marks that were set beforehand.", "check_of_the_search": "Of 139 random reactions that were searched again, with 2.5 times the effort and other random starts, 0 of 263 species and 2 of 32 saddles came out over 4 kJ/mol lower. The largest fall in a barrier was 41 kJ/mol (13%). The reaction enthalpies moved by a mean of 0.1 kJ/mol (0.04%). That leaves out 1 whose repeat hadn't ended.", "products_less_reactants": {"enthalpy_at_298_K_kJ_per_mol": {"ωB97M-V": 190.7, "PBE0-D3(BJ)": 217.2, "r²SCAN-D4": 239.2, "ωB97M(2)": 219.4, "CCSD(T)": 215.1}, "agreement": "The 5 values agree on its sign. They span 48 kJ/mol, or 25% of ωB97M-V's.", "its_parts_kJ_per_mol": {"ωB97M-V electronic energy": 207.8, "spin–orbit shift": -15.4, "PBE0-D3(BJ) zero-point energy": -3.5, "heating to 298 K": 1.8}, "PBE0-D3(BJ)_entropy_at_298_K_J_per_mol_K": 140, "ωB97M-V_Gibbs_energy_at_1_bar_kJ_per_mol": {"298 K": 149, "500 K": 121, "700 K": 93}, "D3(BJ)_dispersion's_part_of_PBE0's_value_kJ_per_mol": 11.9}, "the_broken_bond_in_PBE0-D3(BJ)": {"ligand": "Br", "distances_Å": {"Nb–Br": 2.413}, "bond_order": 1.1, "relaxed_force_constant_N_per_m": 185, "ligand's_intrinsic_charge_e": -0.18, "ligand's_Bader_charge_e": -0.41, "electronic_energy_to_part_the_unrelaxed_fragments_kJ_per_mol": 342, "their_relaxation_afterwards_kJ_per_mol": {"the rest": -108, "the ligand": 0}}, "ceilings_on_the_rate": {"method": "A rough ceiling, as no path was searched: the equilibrium constant, times the rate at which the two products would rejoin if every collision of hard spheres 5 Å across did so, and at most kT/h. A barrier to rejoining, a change of spin or the need to line up makes the real rate lower, perhaps by powers of ten. It's the forward rate alone, in the high-pressure limit, so a small molecule at a reactor's pressure can be far slower, and a surface far faster. The rates aren't checked against measurements, and an error of 10 kJ/mol changes one 8-fold at 300 °C. The methods share their entropies, whose error can be tenfold too, and isn't in the spread.", "200 °C": {"log10_of_the_rate_per_s": {"ωB97M-V": -4.1, "PBE0-D3(BJ)": -7.0, "r²SCAN-D4": -9.4, "ωB97M(2)": -7.2, "CCSD(T)": -6.7}, "spread_across_methods_in_powers_of_ten": 5.3, "in_ωB97M-V": {"set_by": "the products' parting", "ΔH_kJ_per_mol": 190, "log10_of_the_prefactor_of_exp(−ΔH/RT)_per_s": 16.9}}, "300 °C": {"log10_of_the_rate_per_s": {"ωB97M-V": -0.4, "PBE0-D3(BJ)": -2.9, "r²SCAN-D4": -4.9, "ωB97M(2)": -3.1, "CCSD(T)": -2.7}, "spread_across_methods_in_powers_of_ten": 4.4, "in_ωB97M-V": {"set_by": "the products' parting", "ΔH_kJ_per_mol": 190, "log10_of_the_prefactor_of_exp(−ΔH/RT)_per_s": 16.9}}, "400 °C": {"log10_of_the_rate_per_s": {"ωB97M-V": 2.1, "PBE0-D3(BJ)": 0.0, "r²SCAN-D4": -1.7, "ωB97M(2)": -0.1, "CCSD(T)": 0.2}, "spread_across_methods_in_powers_of_ten": 3.8, "in_ωB97M-V": {"set_by": "the products' parting", "ΔH_kJ_per_mol": 189, "log10_of_the_prefactor_of_exp(−ΔH/RT)_per_s": 16.8}}}, "species": [{"species": "NbCl4Br", "name": "bromotetrachloroniobium", "formula": "BrCl4Nb", "spin": "singlet", "starts_relaxed": {"by the learned potential": 16, "by DFT, until clearly higher": 4}, "in_PBE0-D3(BJ)": {"bonds_to_the_centre": [{"ligand": "Cl", "count": 2, "distances_Å": {"Nb–Cl": 2.312}, "bond_order": 0.95, "relaxed_force_constant_N_per_m": 214, "ligand's_intrinsic_charge_e": -0.3}, {"ligand": "Cl", "count": 2, "distances_Å": {"Nb–Cl": 2.263}, "bond_order": 1.06, "relaxed_force_constant_N_per_m": 227, "ligand's_intrinsic_charge_e": -0.23}, {"ligand": "Br", "count": 1, "distances_Å": {"Nb–Br": 2.413}, "bond_order": 1.1, "relaxed_force_constant_N_per_m": 185, "ligand's_intrinsic_charge_e": -0.18}], "angles_degrees": {"Br–Nb–Cl": [90, 119], "Cl–Nb–Cl": [90, 121, 179]}, "centre's_charge_e": {"intrinsic": 1.24, "Bader": 2.38}, "dipole_moment_D": 0.31, "highest_filled_level_eV": -8.77, "orbital_gap_eV": 4.49, "zero_point_energy_kJ_per_mol": 16.5, "entropy_at_298_K_J_per_mol_K": 413, "strongest_harmonic_infrared_bands_[cm⁻¹,km/mol]": [[277, 19], [347, 19], [402, 238], [414, 68], [435, 130]], "atoms_Å": "Nb 0.000 0.000 0.000; Cl 1.461 1.790 -0.088; Cl 1.289 -0.966 1.589; Cl -1.441 -1.807 0.078; Cl 0.363 -0.392 -2.200; Br -1.793 1.474 0.662"}}, {"species": "NbCl4", "name": "niobium tetrachloride", "formula": "Cl4Nb", "spin": "doublet", "⟨S²⟩_in_ωB97M-V": 0.753, "starts_relaxed": {"by the learned potential": 16, "by DFT, until clearly higher": 5}, "in_PBE0-D3(BJ)": {"bonds_to_the_centre": [{"ligand": "Cl", "count": 4, "distances_Å": {"Nb–Cl": 2.266}, "bond_order": 1.05, "relaxed_force_constant_N_per_m": 267, "ligand's_intrinsic_charge_e": -0.29}], "angles_degrees": {"Cl–Nb–Cl": [106, 118]}, "centre's_charge_e": {"intrinsic": 1.18, "Bader": 2.12}, "centre's_intrinsic_spin_population": 0.91, "dipole_moment_D": 0.0, "highest_filled_level_eV": -6.36, "orbital_gap_eV": 2.58, "zero_point_energy_kJ_per_mol": 13.0, "entropy_at_298_K_J_per_mol_K": 378, "strongest_harmonic_infrared_bands_[cm⁻¹,km/mol]": [[109, 4], [415, 103], [442, 233]], "atoms_Å": "Nb 0.000 0.000 0.000; Cl 0.593 -2.025 -0.827; Cl -2.192 0.345 0.462; Cl 0.523 1.496 -1.620; Cl 1.076 0.185 1.986"}}, {"species": "Br", "name": "bromine atom", "formula": "Br", "smiles": "[Br]", "spin": "doublet", "⟨S²⟩_in_ωB97M-V": 0.752}], "run_times": ["search over shapes, conformers and spins, with the learned potential OrbMol-v2, 2 runs (5 to 6 atoms): 22 to 23 s each on 4 vCPUs (AMD EPYC).", "PBE0-D3(BJ) relaxations and vibrations, in the DFT code, 3 runs (1 to 6 atoms): 7 to 1,064 s each on 4 vCPUs (AMD EPYC, Intel Xeon).", "single points in four functionals, with PBE0's charges and bond orders, in the DFT code, 3 runs (1 to 6 atoms): 12 to 169 s each on 4 vCPUs (AMD EPYC, Intel Xeon).", "PBE0 single points without and with spin–orbit coupling, in the DFT code, 3 runs (2 to 6 atoms): 3 to 57 s each on 4 vCPUs (AMD EPYC).", "CCSD(T) in a triple-zeta basis, and MP2 in a quadruple-zeta one, in the DFT code (6 atoms): 85 s on 16 vCPUs (AMD EPYC).", "CCSD(T) in a triple-zeta basis, and MP2 in a quadruple-zeta one, in the DFT code (5 atoms): 465 s on 8 vCPUs (AMD EPYC).", "CCSD(T) in a triple-zeta basis, and MP2 in a quadruple-zeta one, in the DFT code (1 atoms): 4 s on 4 vCPUs (AMD EPYC).", "PBE0-D3(BJ) single points of the two unrelaxed fragments, in the DFT code (5 atoms): 21 s on 4 vCPUs (AMD EPYC)."]}